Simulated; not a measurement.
{"material": "amorphous Si₀.₈Al₀.₂N₁.₂₇ on 4H-SiC", "family": "amorphous insulators on GaN and silicon carbide", "design": {"channel": "4H-SiC", "host": "Si", "guest": "Al", "share": 0.2, "nitrogen": 1}, "what": "one cell of amorphous Si₀.₈Al₀.₂N₁.₂₇", "formula": "Al12N76Si48", "method": "Quenched from the melt with the learned potential PET-MAD, which also gave the vibrations, and relaxed with its cell in r²SCAN (our DFT code). The gap with vibrations is from one snapshot, so its difference from the gap at rest is noisy. A gap is at Γ. It passes over one filled level for every 20 anions, and up to as many empty ones that are spread over fewer than ten atoms. The optical permittivity is from r²SCAN in VASP.", "check_against_measurements": {"summary": "Barriers for holes were compared with 18 photoemission values from three groups, mostly of simple oxides on GaN. A change of insulator within one group's values was 0.63 eV off, against 1.03 eV for predicting no change, but among the metal oxides alone it was hardly better than predicting no change. Barriers for electrons failed the same check (1.6 eV off, no better than no change), and oxynitrides, the interface's own dipole and the other properties are unchecked.", "properties": {"barrier for holes": {"bar": "missed, with an error in a change of 0.63 eV, where 0.5 was allowed and predicting no change gives 1.03", "least_change_taken_as_resolved": "0.65 eV"}}, "failed": {"barrier for electrons": "an error in a change of 1.63 eV, against a bar of 0.50 and 1.60 for predicting no change"}}, "known_limit": "Against 12 measured cases on GaN and SiC, ten of this method's conduction edges were within about 0.8 eV, as often high as low. MgO's was about 3 eV too low, and that of an oxide of Al and Ti 1.5 eV too high. So a change in the barrier for electrons between insulators was no better than predicting none.", "caveats": ["By our own rule, a cell is partly crystallised if its cations' strongest Bragg peak is over half a perfect crystal's. Glassy ones have 0.15 to 0.4 of it, and some lie between.", "The hybrid's gaps of these glasses can miss those of real films by about 2 eV either way. Silica's is 9.9 eV against a measured 8.9 (Afanas'ev and Stesmans, 2000), and MgO's barriers on GaN are 2.3 eV for holes and 0.1 for electrons, against a measured 1.2 and 2.8 (Supardan and colleagues, 2019)."], "quench_ps": 13.8, "partly_crystallised": false, "density_g_cm3": 2.787, "optical_permittivity_zz": 3.901, "gap_ev": {"r2scan": 3.008, "hse06": 3.908, "dielectric_dependent_pbe0": 4.711, "dielectric_dependent_pbe0_with_vibrations": 4.492}, "cations": {"Al": {"anions_around": 4.0, "median_bond_angstrom": 1.891}, "Si": {"anions_around": 3.958, "median_bond_angstrom": 1.742}}, "largest_force_left_ev_angstrom": 0.057, "structure_from_learned_potential": {"lattice_angstrom": [[11.787, 0.0, 0.0], [0.0, 11.787, 0.0], [0.0, 0.0, 11.787]], "sites_fractional": [["Si", 0.7712, 0.9792, 0.048], ["Si", 0.1403, 0.1087, 0.0578], ["Al", 0.7108, 0.6456, 0.8009], ["N", 0.5981, 0.3136, 0.4107], ["Si", 0.6114, 0.047, 0.6349], ["Al", 0.9461, 0.395, 0.5058], ["Si", 0.9187, 0.5536, 0.1443], ["N", 0.6296, 0.9248, 0.0606], ["N", 0.2288, 0.4172, 0.0762], ["N", 0.7976, 0.4844, 0.4734], ["Si", 0.806, 0.9939, 0.2886], ["N", 0.288, 0.7325, 0.1478], ["N", 0.051, 0.013, 0.1335], ["N", 0.5557, 0.5174, 0.506], ["Si", 0.7081, 0.8031, 0.5912], ["Si", 0.0323, 0.486, 0.7596], ["N", 0.7964, 0.8201, 0.4735], ["Al", 0.7657, 0.1933, 0.9246], ["Si", 0.0343, 0.5945, 0.3816], ["N", 0.9993, 0.4394, 0.119], ["Si", 0.1749, 0.7704, 0.2473], ["Al", 0.0159, 0.6913, 0.913], ["N", 0.9555, 0.2439, 0.5011], ["Si", 0.292, 0.117, 0.8907], ["N", 0.9081, 0.4661, 0.6693], ["Si", 0.8477, 0.5799, 0.5833], ["Si", 0.0875, 0.1865, 0.4871], ["Al", 0.8092, 0.5624, 0.3373], ["N", 0.0568, 0.4523, 0.4024], ["Si", 0.7048, 0.1606, 0.2241], ["N", 0.1925, 0.2892, 0.503], ["N", 0.5779, 0.151, 0.7394], ["N", 0.518, 0.3711, 0.8265], ["N", 0.942, 0.6174, 0.276], ["Si", 0.1464, 0.9085, 0.8777], ["N", 0.6187, 0.2037, 0.9692], ["N", 0.2329, 0.1736, 0.7756], ["N", 0.2467, 0.1663, 0.1504], ["Si", 0.1935, 0.7277, 0.0321], ["Si", 0.2418, 0.1695, 0.3011], ["N", 0.1084, 0.1284, 0.3467], ["Si", 0.6136, 0.7938, 0.0021], ["N", 0.345, 0.5844, 0.8279], ["Si", 0.3957, 0.0242, 0.5027], ["N", 0.3868, 0.6594, 0.4996], ["N", 0.1954, 0.6804, 0.6135], ["Al", 0.627, 0.1591, 0.445], ["Si", 0.3328, 0.9453, 0.3162], ["N", 0.1207, 0.0822, 0.5781], ["N", 0.6752, 0.6916, 0.085], ["Si", 0.5689, 0.3596, 0.2757], ["Si", 0.1882, 0.391, 0.3961], ["N", 0.4451, 0.322, 0.1495], ["N", 0.4137, 0.1603, 0.9415], ["N", 0.4693, 0.7674, 0.992], ["Si", 0.6531, 0.4186, 0.5056], ["Si", 0.6627, 0.5966, 0.1942], ["Si", 0.2221, 0.065, 0.6794], ["N", 0.5688, 0.1039, 0.2057], ["Al", 0.747, 0.9242, 0.8217], ["Si", 0.2895, 0.3124, 0.1541], ["Si", 0.5008, 0.4516, 0.0964], ["N", 0.0412, 0.4218, 0.8947], ["Si", 0.5787, 0.9606, 0.1949], ["N", 0.0263, 0.8381, 0.5665], ["N", 0.5704, 0.6065, 0.8529], ["N", 0.1598, 0.6764, 0.3642], ["Al", 0.2229, 0.6715, 0.7739], ["N", 0.6951, 0.6643, 0.3156], ["N", 0.7148, 0.1416, 0.5799], ["Si", 0.9185, 0.8934, 0.4815], ["N", 0.795, 0.2606, 0.7854], ["N", 0.0882, 0.2167, 0.9773], ["Si", 0.2443, 0.6408, 0.484], ["Al", 0.9724, 0.3174, 0.0062], ["N", 0.4375, 0.9049, 0.2043], ["Si", 0.5265, 0.2178, 0.8621], ["Al", 0.5097, 0.1832, 0.0757], ["N", 0.0881, 0.7753, 0.1285], ["N", 0.6748, 0.9167, 0.6827], ["N", 0.131, 0.9568, 0.7435], ["Si", 0.2318, 0.3944, 0.5974], ["N", 0.8564, 0.8637, 0.0895], ["N", 0.7814, 0.5029, 0.179], ["N", 0.3684, 0.4279, 0.6408], ["N", 0.3449, 0.0204, 0.6316], ["Si", 0.4497, 0.6358, 0.9177], ["N", 0.7975, 0.0673, 0.16], ["Si", 0.3912, 0.4322, 0.7823], ["N", 0.0203, 0.855, 0.9311], ["N", 0.9087, 0.6403, 0.0208], ["N", 0.2898, 0.3811, 0.8693], ["N", 0.132, 0.4076, 0.6956], ["Si", 0.0016, 0.8838, 0.0731], ["Si", 0.0403, 0.973, 0.6282], ["N", 0.7589, 0.1184, 0.3602], ["N", 0.3404, 0.081, 0.3675], ["Si", 0.6162, 0.468, 0.8813], ["Si", 0.4586, 0.7762, 0.4826], ["Si", 0.069, 0.0031, 0.2819], ["N", 0.625, 0.4404, 0.0232], ["N", 0.2268, 0.7842, 0.8968], ["N", 0.94, 0.9457, 0.339], ["Si", 0.7935, 0.398, 0.7383], ["Si", 0.0536, 0.7051, 0.6156], ["N", 0.3858, 0.8846, 0.4355], ["N", 0.2684, 0.4912, 0.4731], ["N", 0.1572, 0.5967, 0.9828], ["N", 0.5359, 0.0521, 0.5107], ["N", 0.6815, 0.9064, 0.2896], ["N", 0.1927, 0.9082, 0.292], ["Si", 0.1019, 0.4715, 0.0304], ["N", 0.5522, 0.5003, 0.2254], ["Si", 0.292, 0.4901, 0.9621], ["Si", 0.6916, 0.2316, 0.6883], ["N", 0.7635, 0.6804, 0.6557], ["Al", 0.1556, 0.3019, 0.8423], ["Si", 0.8066, 0.7387, 0.0318], ["N", 0.2582, 0.3178, 0.2957], ["N", 0.2131, 0.0162, 0.9606], ["N", 0.9094, 0.007, 0.5705], ["Si", 0.6892, 0.7913, 0.3778], ["N", 0.596, 0.7849, 0.4965], ["N", 0.7293, 0.7829, 0.8994], ["Si", 0.7382, 0.3791, 0.0951], ["N", 0.0452, 0.6411, 0.7633], ["Si", 0.4212, 0.5141, 0.5297], ["N", 0.679, 0.2995, 0.2015], ["Al", 0.8497, 0.1344, 0.5058], ["N", 0.6932, 0.3651, 0.6328], ["N", 0.7914, 0.0334, 0.9167], ["N", 0.9718, 0.6277, 0.5195], ["N", 0.8274, 0.296, 0.0252], ["N", 0.75, 0.4956, 0.8313], ["N", 0.4148, 0.5399, 0.0236], ["Si", 0.4002, 0.8056, 0.1112]]}, "structure_after_r2scan": {"lattice_angstrom": [[11.982, 0.086, -0.075], [0.086, 11.664, 0.072], [-0.075, 0.072, 11.667]], "sites_fractional": [["Si", 0.7698, 0.9785, 0.0485], ["Si", 0.1411, 0.1081, 0.0572], ["Al", 0.708, 0.6458, 0.802], ["N", 0.5994, 0.3136, 0.4116], ["Si", 0.6105, 0.0478, 0.635], ["Al", 0.9466, 0.3966, 0.5058], ["Si", 0.9189, 0.552, 0.1427], ["N", 0.6291, 0.9268, 0.0596], ["N", 0.2307, 0.4198, 0.0775], ["N", 0.7972, 0.486, 0.474], ["Si", 0.8057, 0.992, 0.2899], ["N", 0.2891, 0.7355, 0.1482], ["N", 0.05, 0.013, 0.1318], ["N", 0.5508, 0.515, 0.5084], ["Si", 0.7076, 0.8032, 0.5917], ["Si", 0.0326, 0.4851, 0.7591], ["N", 0.7953, 0.8233, 0.4752], ["Al", 0.7655, 0.1937, 0.9281], ["Si", 0.0332, 0.5969, 0.3809], ["N", 0.0018, 0.4383, 0.1195], ["Si", 0.1768, 0.7719, 0.2474], ["Al", 0.0145, 0.6902, 0.9121], ["N", 0.954, 0.2441, 0.4995], ["Si", 0.2974, 0.1145, 0.8925], ["N", 0.908, 0.4651, 0.6715], ["Si", 0.848, 0.5809, 0.5835], ["Si", 0.0852, 0.1873, 0.4849], ["Al", 0.8119, 0.5619, 0.3354], ["N", 0.0569, 0.4538, 0.4034], ["Si", 0.704, 0.1603, 0.2248], ["N", 0.1895, 0.2881, 0.503], ["N", 0.5812, 0.1512, 0.7407], ["N", 0.5151, 0.3706, 0.8271], ["N", 0.9404, 0.619, 0.2739], ["Si", 0.149, 0.9087, 0.8789], ["N", 0.6203, 0.2055, 0.9717], ["N", 0.2366, 0.1724, 0.7758], ["N", 0.2456, 0.1669, 0.15], ["Si", 0.1934, 0.7278, 0.0329], ["Si", 0.239, 0.1698, 0.3017], ["N", 0.1066, 0.1305, 0.3441], ["Si", 0.612, 0.7952, 0.001], ["N", 0.3438, 0.5842, 0.8265], ["Si", 0.397, 0.0237, 0.5025], ["N", 0.3847, 0.6581, 0.5013], ["N", 0.1938, 0.6777, 0.6141], ["Al", 0.6273, 0.1578, 0.4447], ["Si", 0.3335, 0.946, 0.3144], ["N", 0.1207, 0.0812, 0.5764], ["N", 0.6765, 0.6917, 0.0836], ["Si", 0.5697, 0.36, 0.2755], ["Si", 0.1865, 0.3919, 0.3952], ["N", 0.4459, 0.324, 0.1519], ["N", 0.4183, 0.157, 0.9427], ["N", 0.4696, 0.7702, 0.9887], ["Si", 0.6523, 0.4198, 0.5058], ["Si", 0.6641, 0.5958, 0.1938], ["Si", 0.2232, 0.0636, 0.678], ["N", 0.5697, 0.1054, 0.2077], ["Al", 0.7458, 0.9264, 0.8206], ["Si", 0.2918, 0.3126, 0.1548], ["Si", 0.5012, 0.4543, 0.0961], ["N", 0.0408, 0.4226, 0.8952], ["Si", 0.5777, 0.9607, 0.1948], ["N", 0.0262, 0.8371, 0.5676], ["N", 0.5675, 0.6081, 0.8485], ["N", 0.1578, 0.6774, 0.3644], ["Al", 0.2222, 0.674, 0.7742], ["N", 0.6972, 0.663, 0.3159], ["N", 0.7148, 0.1396, 0.5809], ["Si", 0.9175, 0.8936, 0.4841], ["N", 0.7971, 0.2578, 0.787], ["N", 0.0869, 0.2166, 0.9754], ["Si", 0.2439, 0.6417, 0.4847], ["Al", 0.9718, 0.3178, 0.0058], ["N", 0.4381, 0.9065, 0.2028], ["Si", 0.5287, 0.2174, 0.8628], ["Al", 0.5116, 0.1858, 0.077], ["N", 0.089, 0.7743, 0.1294], ["N", 0.6726, 0.9159, 0.6826], ["N", 0.134, 0.9562, 0.743], ["Si", 0.2307, 0.392, 0.5981], ["N", 0.8575, 0.8622, 0.0873], ["N", 0.7833, 0.5021, 0.1782], ["N", 0.3658, 0.4232, 0.641], ["N", 0.3448, 0.0182, 0.6312], ["Si", 0.4493, 0.6377, 0.9146], ["N", 0.7949, 0.0672, 0.1601], ["Si", 0.3879, 0.4302, 0.7838], ["N", 0.0239, 0.8546, 0.9297], ["N", 0.9073, 0.6392, 0.0169], ["N", 0.2886, 0.3807, 0.8718], ["N", 0.1319, 0.4073, 0.6955], ["Si", 0.0009, 0.883, 0.0721], ["Si", 0.0423, 0.9728, 0.6279], ["N", 0.7585, 0.1165, 0.3622], ["N", 0.3385, 0.0818, 0.3681], ["Si", 0.6134, 0.4673, 0.8789], ["Si", 0.4614, 0.7716, 0.4815], ["Si", 0.0681, 0.0035, 0.2817], ["N", 0.6231, 0.4424, 0.0229], ["N", 0.2299, 0.7842, 0.8983], ["N", 0.9404, 0.9454, 0.3398], ["Si", 0.7946, 0.3972, 0.7399], ["Si", 0.0539, 0.7024, 0.6157], ["N", 0.3902, 0.8835, 0.434], ["N", 0.2673, 0.4908, 0.4717], ["N", 0.1551, 0.5972, 0.9819], ["N", 0.5345, 0.0543, 0.5105], ["N", 0.6819, 0.9059, 0.2888], ["N", 0.1945, 0.9102, 0.2913], ["Si", 0.1031, 0.4696, 0.0308], ["N", 0.555, 0.5019, 0.2253], ["Si", 0.2909, 0.4937, 0.9619], ["Si", 0.6942, 0.2304, 0.6896], ["N", 0.7656, 0.6805, 0.6579], ["Al", 0.1563, 0.3009, 0.8428], ["Si", 0.8053, 0.7381, 0.0301], ["N", 0.2571, 0.3186, 0.2958], ["N", 0.2168, 0.0153, 0.9629], ["N", 0.9104, 0.0076, 0.574], ["Si", 0.6903, 0.7902, 0.3784], ["N", 0.5973, 0.7815, 0.4961], ["N", 0.7263, 0.7839, 0.8986], ["Si", 0.7378, 0.3796, 0.0945], ["N", 0.0454, 0.6408, 0.7622], ["Si", 0.4182, 0.51, 0.5298], ["N", 0.6791, 0.3006, 0.202], ["Al", 0.8484, 0.1357, 0.5072], ["N", 0.6965, 0.3651, 0.633], ["N", 0.7909, 0.0335, 0.9166], ["N", 0.9706, 0.6272, 0.5196], ["N", 0.8288, 0.2976, 0.0266], ["N", 0.7456, 0.4937, 0.8316], ["N", 0.4134, 0.5426, 0.0232], ["Si", 0.3984, 0.8092, 0.1071]]}, "run_times": ["r²SCAN and HSE06 on the channel's crystal in our DFT code (8 atoms): 8 s on 16 vCPUs (Intel Xeon).", "melt, quench and vibrations of the glass with PET-MAD, 6 runs (136 atoms): 3,605 to 3,691 s each on 4 vCPUs (AMD EPYC).", "r²SCAN relaxation of the glass in our DFT code, 5 runs (136 atoms): 85 to 642 s each on 16 vCPUs (AMD EPYC, Intel Xeon).", "levels of the glass in our DFT code, once with HSE06 and twice with dielectric-dependent PBE0, 5 runs (136 atoms): 170 to 253 s each on 16 vCPUs (AMD EPYC).", "r²SCAN relaxation of the glass in our DFT code, with no result: 170 s on 16 vCPUs (AMD EPYC).", "melt and quench of the insulator on the channel with PET-MAD, 10 runs (312 atoms): 1,284 to 2,610 s each on 16 vCPUs (AMD EPYC).", "r²SCAN relaxation of the stack in our DFT code, 10 runs (408 atoms): 209 to 476 s each on 16 vCPUs (AMD EPYC, Intel Xeon)."]}